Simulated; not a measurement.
{"material": "amorphous SiO₂/largely crystalline HfO₂ with an oxide layer of Tl, at 3.6×10¹⁴ cations/cm²", "family": "thinner and thicker dipole layers between amorphous silica and largely crystalline hafnia", "design": {"dopant": "Tl", "codopant": null, "share": 50, "cations": 4}, "added_cations_1e14_per_cm2": {"Tl": 3.63}, "method": "Learned potentials made this structure. NEP89 quenched the two films, and PET-MAD relaxed them, and then, with every mass set to 25 u, melted the middle of the stack at 5000 K, held it at 3200 K for 4.5 ps, cooled it to 1400 K in 9 ps and then to 100 K, and relaxed it. r²SCAN at 500 eV (PAW, Γ point, dipole correction) then relaxed it for up to 12 steps, towards 0.12 eV/Å. Atoms tagged 0 stayed where the potentials put them, and those tagged 2 moved as one body. The undoped stacks' and crystalline oxides' values were calculated beforehand in the DFT code, with the same PAW files. A threshold shift is the vacuum step of a blank, which is the same stack with a layer of HfO₂, less this stack's. The blank's layer has as many cations as this one. What HSE06 adds to the blank is taken from a blank with eight. No cell was tested for whether bonds still join the silica to the hafnia.", "check_against_measurements": "At this dose the method failed its check. With La, Al and Y, mean shifts from the blank were 0.165 V off, where predicting no shift gives 0.166, though the three came out in the measured order. From the stack with no layer, which wasn't the check's zero, they were 0.05 V off. The measured values were interpolated or scaled from other doses, and the other elements and quantities are unchecked at this one. No measured shift was compared for Tl.", "limits": "There is no silicon channel, gate metal or fixed charge, and the layer was put at the interface by hand. The potentials have no explicit long-range electrostatics. PET-MAD's energies favour large dipoles more than r²SCAN's do, so it probably exaggerates differences between layers. The slab's free faces can set its gap. The melt's height is fixed by an assumed volume for each oxide, which the added thickness mostly repeats.", "note": "This is one small glass. Its step scatters from glass to glass by 0.6 to 1.2 V, depending on the layer, so only the mean of many is a prediction. A state's shares are as the DFT code divides it among the atoms, and another division would give other shares.", "zero_of_the_shifts": "The blank only adds HfO₂ to HfO₂, which should shift nothing, yet its vacuum step lies 0.21 ± 0.05 V from that of the stack with no layer, for an unknown cause. So the zero of these shifts is unsure by about that much, and those from the blank were mostly more negative than the measured ones.", "threshold_shift_of_all_cells_V": {"mean": -0.675, "standard_error": 0.078, "cells": 127, "mean_from_the_stack_with_no_layer": -0.463}, "r2SCAN": {"vacuum_step_hafnia_less_silica_eV": -0.696, "slab_gap_eV": 3.802, "highest_filled_state_shares": {"O": 0.57, "Si": 0.02, "Hf": 0.02, "Tl": 0.39}, "lowest_empty_state_shares": {"O": 0.41, "Si": 0.01, "Hf": 0.47, "Tl": 0.11}, "threshold_shift_V": -0.659, "largest_force_left_eV_per_angstrom": 0.081, "dopants": {"Tl": {"effective_coordination_number": 5.08, "oxygen_bond_angstrom": 2.72, "share_of_its_oxygens_on_Si": 0.55, "share_of_its_oxygens_on_Hf": 0.65}}, "Si_O_Si_bridges": 45, "oxygens_on_one_Si": 6, "O_O_bonds": 0}, "structure_from_the_learned_potentials": {"cell_angstrom": [10.5, 10.5, 28.0], "elements": "O O O O O O Si Si O Si Si O Si Si O O O Si O O O O O Si O Si O O O O O O Si O O Si Si Si O Si O O O O Si O O O Si O O Si Si Si O Si O O O Si O Si O O O Si O O O Si O O O Hf O Hf O O Hf O O O O O Hf Hf O O O O O O Hf O Hf O O O O Hf O O O O O O Hf Hf Hf Hf O O Hf O O O Hf Hf O O O Hf O O O Hf Hf Hf O Hf O O O Hf Hf O O Hf O O O O O Hf Tl O Tl Tl Tl O", "tags": "010010110101110000001111100001100101110110010101000011100010001111111111211221122212122212112112111122211112121122222122212122222121121112112111111111", "positions_angstrom": [[6.141, 8.973, 7.474], [10.257, 3.302, 11.797], [9.391, 1.949, 9.234], [10.166, 5.298, 6.428], [0.89, 7.782, 10.094], [6.963, 2.756, 8.586], [8.32, 3.202, 9.361], [0.764, 9.188, 13.495], [1.742, 6.793, 5.656], [4.902, 8.784, 10.52], [8.683, 5.002, 7.034], [8.857, 0.254, 11.259], [8.714, 3.428, 12.31], [3.464, 9.936, 13.075], [5.403, 3.307, 6.629], [3.148, 7.397, 7.833], [1.824, 9.548, 8.157], [3.17, 6.574, 6.428], [3.683, 3.306, 8.606], [4.172, 9.455, 9.223], [6.544, 8.629, 10.638], [8.5, 2.007, 13.148], [8.946, 7.226, 10.786], [3.394, 3.548, 10.171], [4.398, 7.236, 10.4], [0.199, 6.823, 6.178], [8.494, 9.266, 6.75], [4.538, 7.1, 5.7], [6.724, 8.22, 5.179], [3.691, 2.344, 11.21], [2.068, 3.627, 12.832], [7.877, 6.436, 6.813], [0.592, 8.653, 8.744], [1.836, 3.982, 10.266], [10.077, 9.801, 9.227], [9.036, 0.413, 9.674], [10.495, 7.196, 11.316], [7.78, 8.519, 14.282], [7.638, 0.006, 8.988], [7.427, 7.42, 11.304], [2.098, 9.23, 12.596], [3.407, 5.007, 6.68], [8.854, 4.558, 8.608], [0.624, 5.765, 11.771], [5.357, 8.448, 6.117], [8.394, 4.695, 13.183], [4.016, 9.436, 6.459], [4.38, 3.136, 13.839], [8.147, 7.855, 5.968], [7.968, 3.675, 6.349], [6.979, 1.038, 6.641], [7.304, 10.127, 7.462], [3.315, 2.546, 12.797], [5.205, 5.867, 10.074], [7.906, 10.03, 13.625], [4.506, 4.257, 7.595], [0.11, 7.644, 7.58], [5.345, 5.358, 8.509], [7.457, 7.601, 12.938], [3.329, 9.028, 7.908], [9.567, 7.525, 5.2], [6.842, 2.643, 6.977], [7.879, 3.381, 10.902], [10.428, 0.105, 13.389], [4.514, 9.602, 11.873], [8.95, 0.484, 12.834], [4.351, 4.709, 10.79], [1.182, 9.013, 15.058], [6.641, 6.058, 10.826], [1.065, 4.209, 11.67], [10.424, 8.054, 12.694], [3.906, 9.419, 14.53], [10.296, 3.571, 22.819], [3.196, 9.415, 16.43], [10.341, 5.413, 19.232], [10.294, 10.261, 21.294], [5.045, 9.143, 21.007], [6.783, 5.03, 19.105], [5.057, 6.324, 18.561], [5.044, 6.421, 20.808], [5.045, 3.891, 20.998], [6.793, 3.572, 22.817], [3.126, 2.436, 18.87], [8.544, 9.146, 21.001], [4.734, 1.192, 18.682], [6.794, 5.01, 21.288], [10.297, 6.377, 22.759], [10.292, 1.128, 22.771], [5.336, 2.642, 17.398], [1.544, 9.141, 21.002], [0.599, 2.687, 18.25], [5.224, 5.247, 16.898], [1.544, 7.669, 22.391], [3.274, 10.369, 19.194], [4.584, 3.678, 15.808], [8.545, 3.896, 21.005], [6.684, 0.066, 19.052], [4.44, 7.947, 17.53], [10.366, 10.403, 19.286], [6.361, 9.02, 17.306], [5.052, 1.17, 20.81], [8.544, 6.424, 20.805], [3.292, 8.817, 22.821], [8.256, 9.698, 17.182], [3.264, 5.432, 19.155], [10.34, 0.501, 16.97], [7.131, 3.892, 17.256], [1.544, 2.422, 22.396], [8.541, 6.319, 18.681], [5.044, 7.67, 22.394], [6.653, 3.556, 15.388], [8.237, 2.402, 17.791], [10.297, 5.008, 21.288], [3.295, 6.375, 22.763], [1.549, 6.418, 20.805], [10.293, 8.818, 22.818], [3.294, 10.255, 21.293], [10.229, 9.073, 16.608], [6.794, 6.378, 22.762], [6.795, 8.819, 22.82], [8.546, 1.176, 20.81], [2.022, 4.006, 18.096], [1.546, 3.889, 21.001], [6.589, 8.478, 15.364], [3.296, 3.569, 22.818], [3.296, 5.007, 21.288], [8.544, 7.674, 22.39], [5.046, 2.424, 22.392], [3.297, 1.127, 22.762], [8.661, 0.686, 18.517], [1.541, 1.169, 20.813], [9.87, 7.735, 18.152], [6.832, 7.528, 18.566], [6.795, 10.262, 21.295], [1.214, 6.978, 18.711], [1.618, 8.68, 17.594], [8.447, 5.367, 16.967], [8.545, 2.423, 22.396], [4.966, 10.433, 17.018], [2.698, 3.614, 16.305], [6.799, 1.129, 22.77], [1.5, 5.833, 17.25], [2.474, 0.688, 16.724], [1.516, 0.938, 18.514], [6.166, 5.372, 13.679], [3.067, 1.014, 13.26], [10.11, 5.585, 14.979], [0.521, 2.224, 15.36], [6.089, 1.068, 14.672], [9.156, 8.187, 15.059]]}, "structure_after_r2SCAN": {"cell_angstrom": [10.5, 10.5, 28.0], "elements": "O O O O O O Si Si O Si Si O Si Si O O O Si O O O O O Si O Si O O O O O O Si O O Si Si Si O Si O O O O Si O O O Si O O Si Si Si O Si O O O Si O Si O O O Si O O O Si O O O Hf O Hf O O Hf O O O O O Hf Hf O O O O O O Hf O Hf O O O O Hf O O O O O O Hf Hf Hf Hf O O Hf O O O Hf Hf O O O Hf O O O Hf Hf Hf O Hf O O O Hf Hf O O Hf O O O O O Hf Tl O Tl Tl Tl O", "tags": "010010110101110000001111100001100101110110010101000011100010001111111111211221122212122212112112111122211112121122222122212122222121121112112111111111", "positions_angstrom": [[6.141, 8.973, 7.474], [10.164, 3.253, 11.791], [9.391, 1.949, 9.234], [10.166, 5.298, 6.428], [0.862, 7.755, 10.078], [6.963, 2.756, 8.586], [8.315, 3.198, 9.363], [0.665, 9.13, 13.445], [1.742, 6.793, 5.656], [4.872, 8.76, 10.517], [8.683, 5.002, 7.034], [8.822, 0.228, 11.244], [8.621, 3.386, 12.31], [3.351, 9.883, 13.021], [5.403, 3.307, 6.629], [3.148, 7.397, 7.833], [1.824, 9.548, 8.157], [3.17, 6.574, 6.428], [3.683, 3.306, 8.606], [4.172, 9.455, 9.223], [6.508, 8.6, 10.606], [8.394, 1.956, 13.126], [8.89, 7.192, 10.709], [3.317, 3.533, 10.15], [4.356, 7.221, 10.387], [0.199, 6.823, 6.178], [8.494, 9.266, 6.75], [4.538, 7.1, 5.7], [6.724, 8.22, 5.179], [3.609, 2.31, 11.163], [1.973, 3.58, 12.775], [7.877, 6.436, 6.813], [0.592, 8.653, 8.744], [1.746, 3.932, 10.216], [10.077, 9.801, 9.227], [9.036, 0.412, 9.672], [10.428, 7.152, 11.262], [7.653, 8.463, 14.214], [7.638, 0.006, 8.988], [7.379, 7.373, 11.255], [1.98, 9.204, 12.517], [3.407, 5.007, 6.68], [8.854, 4.558, 8.608], [0.532, 5.713, 11.709], [5.357, 8.448, 6.117], [8.274, 4.644, 13.18], [4.016, 9.436, 6.459], [4.267, 3.08, 13.769], [8.147, 7.855, 5.968], [7.968, 3.675, 6.349], [6.979, 1.038, 6.641], [7.304, 10.127, 7.462], [3.203, 2.487, 12.74], [5.148, 5.845, 10.071], [7.795, 9.976, 13.57], [4.506, 4.257, 7.595], [0.11, 7.644, 7.58], [5.345, 5.358, 8.509], [7.392, 7.537, 12.878], [3.329, 9.028, 7.908], [9.567, 7.525, 5.2], [6.842, 2.643, 6.977], [7.82, 3.354, 10.885], [10.324, 0.045, 13.393], [4.448, 9.568, 11.859], [8.858, 0.439, 12.82], [4.251, 4.711, 10.769], [1.059, 8.888, 15.0], [6.59, 6.015, 10.798], [0.968, 4.157, 11.62], [10.33, 7.999, 12.639], [3.756, 9.33, 14.465], [10.079, 3.452, 22.689], [3.004, 9.315, 16.35], [10.15, 5.287, 19.1], [10.078, 10.142, 21.164], [4.828, 9.024, 20.876], [6.577, 4.913, 18.975], [4.863, 6.231, 18.445], [4.827, 6.302, 20.677], [4.828, 3.773, 20.867], [6.576, 3.453, 22.686], [2.907, 2.335, 18.758], [8.328, 9.028, 20.871], [4.524, 1.086, 18.563], [6.578, 4.891, 21.157], [10.08, 6.258, 22.629], [10.076, 1.009, 22.641], [5.144, 2.563, 17.318], [1.327, 9.023, 20.872], [0.37, 2.577, 18.14], [5.036, 5.18, 16.771], [1.327, 7.55, 22.261], [3.074, 10.258, 19.06], [4.376, 3.598, 15.754], [8.329, 3.778, 20.875], [6.473, -0.043, 18.93], [4.247, 7.854, 17.431], [10.151, 10.274, 19.151], [6.178, 8.931, 17.205], [4.836, 1.052, 20.68], [8.328, 6.305, 20.674], [3.075, 8.698, 22.691], [8.071, 9.591, 17.092], [3.052, 5.333, 19.032], [10.147, 0.418, 16.854], [6.957, 3.797, 17.138], [1.328, 2.304, 22.266], [8.356, 6.212, 18.553], [4.827, 7.552, 22.264], [6.446, 3.465, 15.284], [8.034, 2.29, 17.646], [10.08, 4.889, 21.158], [3.078, 6.256, 22.633], [1.332, 6.3, 20.675], [10.076, 8.7, 22.688], [3.078, 10.137, 21.163], [10.055, 8.987, 16.54], [6.577, 6.259, 22.632], [6.578, 8.701, 22.69], [8.329, 1.057, 20.68], [1.789, 3.9, 18.012], [1.33, 3.77, 20.871], [6.435, 8.391, 15.26], [3.079, 3.45, 22.688], [3.079, 4.888, 21.158], [8.327, 7.555, 22.259], [4.829, 2.305, 22.262], [3.08, 1.008, 22.632], [8.453, 0.592, 18.408], [1.324, 1.05, 20.683], [9.677, 7.613, 18.035], [6.64, 7.413, 18.434], [6.578, 10.143, 21.165], [1.033, 6.866, 18.591], [1.422, 8.593, 17.528], [8.265, 5.265, 16.84], [8.328, 2.304, 22.266], [4.783, 10.347, 16.903], [2.493, 3.495, 16.225], [6.582, 1.01, 22.64], [1.317, 5.736, 17.123], [2.274, 0.586, 16.618], [1.305, 0.829, 18.398], [6.009, 5.338, 13.622], [2.952, 0.959, 13.196], [10.039, 5.566, 14.876], [0.285, 2.219, 15.331], [5.94, 1.002, 14.6], [9.017, 8.107, 14.99]]}, "run_times": ["melt and quench of 2 cells with the learned potential PET-MAD, 64 runs (150 atoms): 1,851 to 4,333 s each on 4 vCPUs (AMD EPYC, Intel Xeon).", "r²SCAN relaxation, 127 runs (150 atoms): 107 to 1,980 s each on 16 vCPUs (AMD EPYC, Intel Xeon).", "HSE06 single point, 4 runs (150 atoms): 478 to 861 s each on 16 vCPUs (AMD EPYC, Intel Xeon)."]}